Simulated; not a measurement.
{"formula": "KI2", "space_group": "I4/mmm", "property": "effective masses", "method": {"name": "r²SCAN+rVV10 without spin–orbit coupling or phonons, as the bare bands' conductivity masses, averaged over each edge's carriers at 300 K", "program": "The DFT code and BoltzTraP2 26.3.1", "known_error": "In our tests against HSE06 with spin–orbit coupling, r²SCAN's mean masses were 8% off for the electrons of 12 semiconductors and 13% off for the holes of nine, which were mostly too light."}, "notes": ["A carrier's mass is the harmonic mean over directions.", "The distance to the next band is the least at one k-point, among the states within 0.1 eV of the edge.", "Spin–orbit coupling on its heavy atoms can change the masses markedly.", "Coordinates of k are in the reciprocal axes of the conventional cell.", "The remaining notes are on the crystal's structure and ground state.", "The gap of a halide in r²SCAN+rVV10 is typically 25 to 35% too narrow, by our tests.", "With spin–orbit coupling a gap in r²SCAN+rVV10 is usually too narrow, so it needn't be nearer the real one than the gap without."], "caution": "The crystal's structure or ground state is in some doubt; see the notes after the results.", "structure": {"cell": {"a": 4.65, "c": 24.275}, "sites": [["K", "4e", 0, 0, 0.1464], ["I", "4e", 0, 0, 0.3059], ["I", "4e", 0, 0, 0.4407]], "relaxed_in": "r²SCAN+rVV10", "starting_structure": "a calculated one, made by putting other elements into a structure from the Materials Project or the Crystallography Open Database and relaxing it with the learned potential PET-OMat"}, "values": {"electron_mass_mₑ": 0.69, "electron_masses_by_direction_mₑ": {"in the ab plane": 3.0, "along c": 0.27}, "electron_density_of_states_mass_mₑ": 1.1, "effective_density_of_conduction_states_at_300_K_per_cm3": 3.1e+19, "conduction_bottom_at": "zone-boundary point k = (0, 0, 1)", "distance_to_the_next_conduction_band_eV": 2.18, "hole_mass_mₑ": 0.73, "hole_masses_by_direction_mₑ": {"in the ab plane": 3.8, "along c": 0.28}, "hole_density_of_states_mass_mₑ": 3.8, "effective_density_of_valence_states_at_300_K_per_cm3": 1.9e+20, "valence_top_at": "near k = (0.17, 0.17, 1)", "distance_to_the_next_valence_band_eV": 0.04}, "ground_state": {"method": "r²SCAN+rVV10", "program": "dft", "energy_above_hull_meV_per_atom": 38, "magnetic_order": "none"}, "notes_on_the_results": {"notes": ["The remaining notes are on the crystal's structure and ground state.", "Another structure of this formula, one built by analogy with a form of KIBr, in space group C2/m, lies 11 meV per atom below the crystal."]}, "run_times": {"this_property": ["r²SCAN+rVV10 single point with band energies, 2 runs (6 atoms, 49 k-points): 7 s (bands at 1 k-point) and 16 s (bands at 30 k-points) on 4 vCPUs (Intel Xeon).", "r²SCAN+rVV10 single point with band energies, 5 runs (6 atoms, 49 k-points): from 7 s (bands at 173 k-points) to 13 s (bands at 320 k-points) on 16 vCPUs, summing to 48 s.", "BoltzTraP2, band interpolation and Boltzmann transport (6 atoms, 4 bands, 673 irreducible k-points): 19 s on 4 vCPUs (AMD EPYC).", "Together these used 16 vCPU-minutes."]}}